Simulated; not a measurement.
{"series": "recombinative desorption, as the site changes (reaction: H* + H* → H₂(g); crystal: Si; face: (001)-2×1; cover of the other sites: H; a guest atom: with one Ga atom just under the site)", "what_changes": "the site", "about": "These values are gathered from the members' own records, and the series may have further members that aren't given here. A pair of members is compared in the methods that have both. The methods disagree on it if two put it in opposite orders, each by more than any stated margin, and it's otherwise too close to tell if one is within that margin. Signs are counted likewise. A percentage is null where the mean size is within the margin. Agreement between methods doesn't show that they're right.", "quantities": [{"quantity": "the barrier from the lowest earlier minimum on the surface to the saddle, in eV", "methods_and_checks": ["Plane-wave PAW DFT on slabs in the DFT code, with no zero-point terms. A learned potential proposed the structures, r²SCAN+rVV10 converged them, and any other method is a single point on those. This sort of step missed our check against measurements. Against 6 measured barriers to the desorption of H₂ from Si, Ge and diamond, and of HCl and HBr from Ge, with zero-point terms added and the lowest of our mechanisms for each, r²SCAN+rVV10 was off by 0.33 eV on average (15% of their mean size), and too high in 4. On the same structures the error was 0.34 eV (15%) in HSE06-D3(BJ), 0.43 eV (19%) in rev-vdW-DF2, 0.49 eV (21%) in RPBE. Of 8 differences over 0.3 eV between those cases, r²SCAN+rVV10 had the right sign in 8, and was off by 0.63 eV (39%) on average. Most of the references rest on desorption peaks with an assumed prefactor, and are uncertain by about 15%. The largest misses, on diamond, are each for one mechanism. RPBE has no dispersion term, so can put a state that dispersion binds, as it does a large adsorbed molecule, far too high. The methods' agreement is therefore also counted without it."], "members": [{"member": "at neighbouring atoms of two dimers in one row (Si–H and Si–H)", "note": "The program warned of one of its states in HSE06-D3(BJ).", "r²SCAN+rVV10": 2.01, "HSE06-D3(BJ)": 1.88, "rev-vdW-DF2": 1.85, "RPBE": 1.91}, {"member": "at the two atoms of one dimer (Si–H and Si–H)", "note": "The program warned of one of its states in HSE06-D3(BJ).", "r²SCAN+rVV10": 1.98, "HSE06-D3(BJ)": 1.82, "rev-vdW-DF2": 2.01, "RPBE": 2.05}], "agreement": {"margin": 0.03, "all methods but RPBE": {"on_each_member's_sign": {"agree": 2, "disagree": 0}, "on_each_pair's_order": {"agree": 0, "disagree": 1}}, "all methods": {"on_each_member's_sign": {"agree": 2, "disagree": 0}, "on_each_pair's_order": {"agree": 0, "disagree": 1}}, "HSE06-D3(BJ) against r²SCAN+rVV10": {"on_each_member's_sign": {"agree": 2, "disagree": 0}, "on_each_pair's_order": {"agree": 0, "disagree": 0, "too_close_to_tell": 1}, "mean_difference": -0.145, "mean_absolute_difference_as_percent_of_the_mean_size": 7.3, "mean_absolute_difference_in_changes_between_members_as_percent_of_their_mean_size": null}, "rev-vdW-DF2 against r²SCAN+rVV10": {"on_each_member's_sign": {"agree": 2, "disagree": 0}, "on_each_pair's_order": {"agree": 0, "disagree": 0, "too_close_to_tell": 1}, "mean_difference": -0.065, "mean_absolute_difference_as_percent_of_the_mean_size": 4.8, "mean_absolute_difference_in_changes_between_members_as_percent_of_their_mean_size": null}, "RPBE against r²SCAN+rVV10": {"on_each_member's_sign": {"agree": 2, "disagree": 0}, "on_each_pair's_order": {"agree": 0, "disagree": 0, "too_close_to_tell": 1}, "mean_difference": -0.015, "mean_absolute_difference_as_percent_of_the_mean_size": 4.3, "mean_absolute_difference_in_changes_between_members_as_percent_of_their_mean_size": null}}}, {"quantity": "the largest rise on the whole way from the reactants to the products, any desorption included, in eV", "methods_and_checks": ["Plane-wave PAW DFT on slabs in the DFT code, with no zero-point terms. A learned potential proposed the structures, r²SCAN+rVV10 converged them, and any other method is a single point on those. This sort of step missed our check against measurements. Against 6 measured barriers to the desorption of H₂ from Si, Ge and diamond, and of HCl and HBr from Ge, with zero-point terms added and the lowest of our mechanisms for each, r²SCAN+rVV10 was off by 0.33 eV on average (15% of their mean size), and too high in 4. On the same structures the error was 0.34 eV (15%) in HSE06-D3(BJ), 0.43 eV (19%) in rev-vdW-DF2, 0.49 eV (21%) in RPBE. Of 8 differences over 0.3 eV between those cases, r²SCAN+rVV10 had the right sign in 8, and was off by 0.63 eV (39%) on average. Most of the references rest on desorption peaks with an assumed prefactor, and are uncertain by about 15%. The largest misses, on diamond, are each for one mechanism. RPBE has no dispersion term, so can put a state that dispersion binds, as it does a large adsorbed molecule, far too high. The methods' agreement is therefore also counted without it."], "members": [{"member": "at neighbouring atoms of two dimers in one row (Si–H and Si–H)", "note": "The program warned of one of its states in HSE06-D3(BJ).", "r²SCAN+rVV10": 2.01, "HSE06-D3(BJ)": 1.88, "rev-vdW-DF2": 1.85, "RPBE": 1.91}, {"member": "at the two atoms of one dimer (Si–H and Si–H)", "note": "The program warned of one of its states in HSE06-D3(BJ).", "r²SCAN+rVV10": 1.98, "HSE06-D3(BJ)": 1.82, "rev-vdW-DF2": 2.01, "RPBE": 2.05}], "agreement": {"margin": 0.03, "all methods but RPBE": {"on_each_member's_sign": {"agree": 2, "disagree": 0}, "on_each_pair's_order": {"agree": 0, "disagree": 1}}, "all methods": {"on_each_member's_sign": {"agree": 2, "disagree": 0}, "on_each_pair's_order": {"agree": 0, "disagree": 1}}, "HSE06-D3(BJ) against r²SCAN+rVV10": {"on_each_member's_sign": {"agree": 2, "disagree": 0}, "on_each_pair's_order": {"agree": 0, "disagree": 0, "too_close_to_tell": 1}, "mean_difference": -0.145, "mean_absolute_difference_as_percent_of_the_mean_size": 7.3, "mean_absolute_difference_in_changes_between_members_as_percent_of_their_mean_size": null}, "rev-vdW-DF2 against r²SCAN+rVV10": {"on_each_member's_sign": {"agree": 2, "disagree": 0}, "on_each_pair's_order": {"agree": 0, "disagree": 0, "too_close_to_tell": 1}, "mean_difference": -0.065, "mean_absolute_difference_as_percent_of_the_mean_size": 4.8, "mean_absolute_difference_in_changes_between_members_as_percent_of_their_mean_size": null}, "RPBE against r²SCAN+rVV10": {"on_each_member's_sign": {"agree": 2, "disagree": 0}, "on_each_pair's_order": {"agree": 0, "disagree": 0, "too_close_to_tell": 1}, "mean_difference": -0.015, "mean_absolute_difference_as_percent_of_the_mean_size": 4.3, "mean_absolute_difference_in_changes_between_members_as_percent_of_their_mean_size": null}}}, {"quantity": "the reaction energy, in eV", "methods_and_checks": ["Plane-wave PAW DFT on slabs in the DFT code, with no zero-point terms. A learned potential proposed the structures, r²SCAN+rVV10 converged them, and any other method is a single point on those. This sort of step missed our check against measurements. Against 6 measured barriers to the desorption of H₂ from Si, Ge and diamond, and of HCl and HBr from Ge, with zero-point terms added and the lowest of our mechanisms for each, r²SCAN+rVV10 was off by 0.33 eV on average (15% of their mean size), and too high in 4. On the same structures the error was 0.34 eV (15%) in HSE06-D3(BJ), 0.43 eV (19%) in rev-vdW-DF2, 0.49 eV (21%) in RPBE. Of 8 differences over 0.3 eV between those cases, r²SCAN+rVV10 had the right sign in 8, and was off by 0.63 eV (39%) on average. Most of the references rest on desorption peaks with an assumed prefactor, and are uncertain by about 15%. The largest misses, on diamond, are each for one mechanism. RPBE has no dispersion term, so can put a state that dispersion binds, as it does a large adsorbed molecule, far too high. The methods' agreement is therefore also counted without it."], "members": [{"member": "at neighbouring atoms of two dimers in one row (Si–H and Si–H)", "note": "The program warned of one of its states in HSE06-D3(BJ).", "r²SCAN+rVV10": 1.52, "HSE06-D3(BJ)": 1.33, "rev-vdW-DF2": 1.46, "RPBE": 1.35}, {"member": "at the two atoms of one dimer (Si–H and Si–H)", "note": "The program warned of one of its states in HSE06-D3(BJ).", "r²SCAN+rVV10": 1.43, "HSE06-D3(BJ)": 1.26, "rev-vdW-DF2": 1.36, "RPBE": 1.27}], "agreement": {"margin": 0.03, "all methods but RPBE": {"on_each_member's_sign": {"agree": 2, "disagree": 0}, "on_each_pair's_order": {"agree": 1, "disagree": 0}}, "all methods": {"on_each_member's_sign": {"agree": 2, "disagree": 0}, "on_each_pair's_order": {"agree": 1, "disagree": 0}}, "HSE06-D3(BJ) against r²SCAN+rVV10": {"on_each_member's_sign": {"agree": 2, "disagree": 0}, "on_each_pair's_order": {"agree": 1, "disagree": 0}, "mean_difference": -0.18, "mean_absolute_difference_as_percent_of_the_mean_size": 12.2, "mean_absolute_difference_in_changes_between_members_as_percent_of_their_mean_size": 22.2}, "rev-vdW-DF2 against r²SCAN+rVV10": {"on_each_member's_sign": {"agree": 2, "disagree": 0}, "on_each_pair's_order": {"agree": 1, "disagree": 0}, "mean_difference": -0.065, "mean_absolute_difference_as_percent_of_the_mean_size": 4.4, "mean_absolute_difference_in_changes_between_members_as_percent_of_their_mean_size": 11.1}, "RPBE against r²SCAN+rVV10": {"on_each_member's_sign": {"agree": 2, "disagree": 0}, "on_each_pair's_order": {"agree": 1, "disagree": 0}, "mean_difference": -0.165, "mean_absolute_difference_as_percent_of_the_mean_size": 11.2, "mean_absolute_difference_in_changes_between_members_as_percent_of_their_mean_size": 11.1}}}]}